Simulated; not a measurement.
{"formula": "Zr2CuSi4", "space_group": "Cmcm", "property": "surface energy and work function", "of": {"face": "(0 1 0)", "termination": "Si, with Zr at 0.78 Å beneath it as cut"}, "method": {"name": "r²SCAN on a slab", "program": "dft", "known_error": "In our r²SCAN tests, work functions were 0.2 eV too low on average and up to 0.7 (37 faces of 16 crystals), and five elements' mean surface energies within 21% of measurement; compounds' are untested."}, "notes": ["The surface stress is rough: in our test on one face of a metal, it went from 0.8 to 1.9 N/m with the mesh and the thickness.", "The cut breaks 29.5 Zr–Si (2.97 Å), 14.7 Si–Si (2.40 Å) and 14.7 Zr–Zr (3.61 Å) bonds per nm², for the two new faces together.", "The slab is bare and stoichiometric. A learned potential (PET-OMat) chose its cut and starting positions, from which r²SCAN relaxed it. A reconstruction may have been missed, and no other thickness was tried."], "values": {"surface_energy_J_per_m2": 1.8, "work_function_eV": 4.1, "tensile_surface_stress_averaged_over_directions_N_per_m": 0.0, "outer_atoms_move_out_from_slab_middle_A": {"Si": -0.35}}, "structure": {"cell": {"a": 3.692, "b": 32.987, "c": 3.678}, "sites": [["Zr", "4c", 0, 0.047, 0.25], ["Zr", "4c", 0, 0.3232, 0.25], ["Cu", "4c", 0, 0.75, 0.25], ["Si", "4c", 0, 0.2043, 0.25], ["Si", "4c", 0, 0.4765, 0.25], ["Si", "4c", 0, 0.6125, 0.25], ["Si", "4c", 0, 0.8872, 0.25]], "relaxed_in": "r²SCAN", "starting_structure": "a calculated one from the Materials Project", "slab": {"atoms": 14, "thickness_A": 16.5, "surface_cell": {"a": 3.68, "b": 3.69, "gamma": 90.0}}}, "ground_state": {"method": "r²SCAN", "program": "dft", "energy_above_hull_meV_per_atom": 6, "magnetic_order": "none"}, "run_times": {"this_property": ["The learned potential PET-OMat, first guess at the structure, which DFT may not use (14 atoms): 9 s on 4 vCPUs (AMD EPYC).", "The learned potential PET-OMat, screening and relaxations of candidate slabs, 3 runs (at most 112 atoms): from 54 s (1 face) to 3.3 min (15 faces) on 16 vCPUs, summing to 5.5 min.", "r²SCAN relaxation in a fixed cell, 3 runs (cell with vacuum): from 14 s (14 atoms, 100 k-points, 5 steps) to 72 s (42 atoms, 30 k-points, 6 steps) on 16 vCPUs (AMD EPYC), summing to 2.5 min.", "r²SCAN single point, 6 runs: from 15 s (14 atoms, 225 k-points, cell with vacuum) to 64 s (42 atoms, 60 k-points, cell with vacuum) on 16 vCPUs (AMD EPYC), summing to 3.5 min.", "Together these used 3.1 vCPU-hours.", "These runs were for 3 cuts of its faces together."]}}